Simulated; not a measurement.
{"formula": "BiAl2Se4", "space_group": "P4/nnc", "property": "orbital make-up of the electronic states", "method": {"name": "r²SCAN+rVV10, with Löwdin's projections of the states", "program": "our DFT code", "known_error": "In our tests on 61 crystals, our DFT code and VASP agreed within 0.05 eV on a centre and 1 point on a share nine times in ten, but another choice of orbitals often changes a share by 10 to 60% of itself, and typically moves a centre by 0.1 eV, or by 0.3 for an early metal's d and 0.7 for a metal's p."}, "notes": ["Our DFT code projects the states on free atoms' orbitals, made orthogonal by Löwdin's method, and our own script averages over energy, so counts and shares are approximate.", "A shell's centre is the mean energy of the middle 80% of its filled states, over all its element's atoms, and its marks are the means around their 10% and 90% points. Its count includes its share of the bonds, so a formally empty shell has one too.", "Energies are from the valence-band top, and states are counted down to −17 eV. A shell may have gaps between its marks, so its centre is a mean and needn't be a level. Weight in a distant band can pull a mark far out, and the centre too.", "The shares of the highest filled and the lowest empty state are means over any states that are degenerate with them. Those within 0.3 eV can differ, since a flatter band nearby can outweigh that state.", "The rest of the states lies in shells that aren't named, such as most elements' outer s, or in no orbital, as between the atoms.", "These states are calculated without spin–orbit coupling, which would split Bi 6p and Se 4p.", "The remaining notes are on the crystal's structure and ground state.", "Without spin–orbit coupling, the gap in r²SCAN+rVV10 of a compound of Pb, Bi or Po can be far wider than the real one, as it is in PbTe and Bi₂Te₃.", "With spin–orbit coupling a gap in r²SCAN+rVV10 is usually too narrow, so it needn't be nearer the real one than the gap without."], "caution": "The crystal's structure or ground state is in some doubt; see the notes after the results.", "structure": {"origin_choice": 2, "cell": {"a": 7.793, "c": 12.445}, "sites": [["Bi", "4e", 0.25, 0.25, 0.1235], ["Al", "4c", 0.25, 0.75, 0.75], ["Al", "4d", 0.25, 0.75, 0], ["Se", "16k", 0.0785, 0.5893, 0.1253]], "relaxed_in": "r²SCAN+rVV10", "starting_structure": "a calculated one from the Materials Project"}, "values": {"filled_shells": {"Bi 6s": {"electrons_per_atom": 1.9, "centre_eV": -9.65, "lower_mark_eV": -12.0, "upper_mark_eV": -4.3}, "Bi 6p": {"electrons_per_atom": 2.5, "centre_eV": -2.23, "lower_mark_eV": null, "upper_mark_eV": -0.3}, "Al 3p": {"electrons_per_atom": 1.7, "centre_eV": null, "lower_mark_eV": null, "upper_mark_eV": -1.3}, "Se 4p": {"electrons_per_atom": 4.6, "centre_eV": -2.04, "lower_mark_eV": -4.6, "upper_mark_eV": -0.5}}, "shares_within_0.3_eV_of_the_valence_band_top_percent": {"Se 4p": 73, "Bi 6p": 16, "Bi 6s": 6, "Al 3p": 2, "the rest": 2}, "shares_within_0.3_eV_of_the_conduction_band_bottom_percent": {"Bi 6p": 63, "Se 4p": 15, "Al 3p": 9, "Bi 6s": 1, "the rest": 11}, "shares_of_the_highest_filled_state_percent": {"Se 4p": 75, "Bi 6p": 16, "Bi 6s": 6, "Al 3p": 1, "the rest": 2}, "shares_of_the_lowest_empty_state_percent": {"Bi 6p": 48, "Se 4p": 18, "Al 3p": 14, "the rest": 19}}, "ground_state": {"method": "r²SCAN+rVV10", "program": "our DFT code", "energy_above_hull_meV_per_atom": 0, "magnetic_order": "none"}, "notes_on_the_results": {"notes": ["Part of Al 3p lies far down, among the s bands, which pull its lower mark down to −12.7 eV, and can pull its centre too, which comes out at −5.76 eV, so neither is given as a value.", "Part of Bi 6p lies far down, among the s bands, which pull its lower mark down to −7.3 eV, so that isn't given as a value.", "The remaining notes are on the crystal's structure and ground state.", "The ground state's band edges weren't searched for again with spin–orbit coupling, so its gap with that may be too wide."]}, "run_times": {"this_property": ["Our DFT code, r²SCAN+rVV10 single point with density of states (28 atoms, 48 k-points, 245-point k-mesh for the density of states): 50 s on 16 vCPUs (AMD EPYC)."]}}